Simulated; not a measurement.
{"formula": "Zn2V2O7", "space_group": "C2/c", "property": "point defect", "of": {"defect": "Zn vacancy"}, "method": {"name": "r²SCAN supercell at one k-point, searched from several starting structures in PBEsol, corrected for its size, and set against HSE06's band edges", "program": "VASP 6.6.1, with our DFT code for the band edges and the permittivity, and pydefect 0.10.1 for the correction", "known_error": "This sort of defect wasn't checked systematically, but donors' levels deeper than 0.1 eV were 0.4 eV from measured ones on average, and anion vacancies' 0.6 eV; formation energies were 0.5 eV off for Schottky and Frenkel pairs, nearly all in halides, and a like calculation of neutral oxygen vacancies was 0.8 eV off."}, "notes": ["Charges from +4 to −2 were calculated, in a supercell of 88 atoms whose images lie 10.1 Å apart. There, at one mean-value k-point, away from Γ, VASP relaxed 58 defect structures with PBEsol, and then, with r²SCAN, the best at each charge that the defect held. A relaxation stops, often at its first step in the second functional, once it is predicted to gain under 4 meV more in the first or 8 meV in the second, and that gain is counted. One that runs out of steps may have up to 50 meV left. The size correction (after Kumagai and Oba) uses a static permittivity of 8.7 to 10.6 by axis.", "The remaining notes are on the crystal's structure and ground state.", "In our tests on thirteen oxides of pentavalent V, the gap in r²SCAN was from 13% narrower than the measured one to 30% wider, and more often wider."], "caution": "Some of these results are doubtful; see the notes after them.", "values": {"host_band_gap_eV": 4.04, "stable_charges": null, "transition_levels": [{"charges": "+3/+2", "above_valence_band_eV": 0.21, "below_conduction_band_eV": 3.83}, {"charges": "+2/+1", "above_valence_band_eV": 0.36, "below_conduction_band_eV": 3.67}, {"charges": "+1/0", "above_valence_band_eV": null, "below_conduction_band_eV": null}, {"charges": "0/-2", "above_valence_band_eV": null, "below_conduction_band_eV": null}], "formation_energy_with_fermi_level_at_valence_band_top_eV": {"+4": 1.78, "+3": 1.48, "+2": 1.68, "+1": 2.05, "0": null, "-2": 6.46}, "formation_energy_with_fermi_level_in_mid_gap_eV": 2.42, "growth_for_these_energies": {"favours_the_defect": "most", "chemical_potentials_from_elements_at_0_K_eV": {"Zn": -2.62}, "in_equilibrium_with": ["O₂ gas at 1000 K and 1 bar", "solid ZnV₂O₆ from the Materials Project"]}, "opposite_growth": {"chemical_potentials_from_elements_at_0_K_eV": {"Zn": -1.01}, "in_equilibrium_with": ["solid Zn₃V₂O₈ from the Materials Project", "solid V₅O₉"], "adds_to_formation_energy_eV": 1.61}, "unpaired_electrons": {"+3": 1, "+2": 0, "+1": 1, "0": 0, "-2": 0}}, "structure": {"cell": {"a": 7.47, "b": 8.262, "c": 10.1, "beta": 111.62}, "sites": [["Zn", "8f", 0.1773, 0.0744, 0.4791], ["V", "8f", 0.2436, 0.255, 0.7936], ["O", "4e", 0, 0.6879, 0.25], ["O", "8f", 0.1108, 0.096, 0.105], ["O", "8f", 0.2156, 0.2703, 0.3618], ["O", "8f", 0.2169, 0.4163, 0.1143]], "relaxed_in": "r²SCAN", "starting_structure": "a calculated one from the Materials Project"}, "ground_state": {"method": "r²SCAN", "program": "our DFT code", "energy_above_hull_meV_per_atom": 0, "magnetic_order": "none"}, "notes_on_the_results": {"notes": ["Aligned by the mean electrostatic potential, HSE06's valence-band top lies 0.78 eV below r²SCAN's, and its conduction-band bottom 0.50 eV above r²SCAN's, whose gap is 2.76 eV with the supercell's settings. Unless it is said below, a deep level stays put while those edges move, so its depth changes by that edge's shift.", "At a charge of −2, its 5 nearest O (at first 1.94 to 2.09 Å away) move about 0.15 Å outwards. At a charge of +1, with one unpaired electron and 84% of the atoms' spin on two O, one O atom nearby moves 2.7 Å towards the site, and then has 1 V at 1.65 Å and 1 Zn at 1.93 Å, while one other O atom moves 2.7 Å, and two O have formed a bond of 1.35 Å. At a charge of +2, one O atom nearby moves 2.6 Å, into the empty site, and then has 2 O at 1.48 Å, while one other O atom moves 2.5 Å towards the site. At a charge of +3, with one unpaired electron and 76% of the atoms' spin on three O, one O atom nearby moves 2.6 Å, into the empty site, and then has 2 O at 1.37 Å, while one other O atom moves 2.6 Å towards the site.", "At a charge of +4 it or the atoms near it can rearrange, but the best such structure that was found misses being stable by 0.31 eV where it comes nearest: one O atom nearby moves 2.7 Å towards the site, and then has 1 V at 1.65 Å and 1 Zn at 1.96 Å, while 2 other O atoms move 2.0 to 2.7 Å, and 4 atoms have between them formed 3 O–O bonds of 1.39 to 1.47 Å.", "The following capture's numbers are only for information, and aren't settled, since the energy of one of its two charges isn't. At a charge of +1 the defect can capture an electron from the conduction-band bottom, which frees 2.33 eV. The atoms then move, by 3.2 amu^½ Å in mass-weighted distance, and give 1.01 eV to phonons, so the emission peaks at 1.32 eV. Of that relaxation, 0.22 eV is the correction for the cell's size, mostly for the ions' polarisation beyond it. The motion and its forces are only those within the cell. By the forces that set off that motion, the phonons' mean energy is 76 meV, and so the Huang–Rhys factor is 13. That makes the band 0.65 eV wide at half its height in the cold, and 0.69 eV at 300 K. The two states' parabolas cross 0.44 eV up, which is the classical barrier to capture without light. Any error in HSE06's gap passes into these energies. This capture is at the level (+1/0), 1.71 eV above the valence-band top and 2.33 eV below the conduction-band bottom. That isn't among the levels above, since the state at a charge of 0 misses being stable by 0.24 eV where it comes nearest. In that state, one O atom nearby moves 2.8 Å, into the empty site, and then has 1 O at 1.48 Å, while one other O atom moves 2.7 Å towards the site.", "At a charge of 0 or above, the vacancy's holes can bond the anions around it in many ways. So further starting structures brought those anions together, or moved one towards the empty site. The most promising new structures, if any, were also relaxed in r²SCAN, and count where it finds them clearly lower. A still lower one isn't ruled out. That near the valence-band top, and at so high a charge, (+3/+2) may not lie in the gap at all, given the error of the correction for the cell's size.", "The closed shell at a charge of 0 came out unstable beside a stable open one, from whose structure it wasn't started. So a lower form or spin of it may have been missed, and its energy and levels aren't settled. With the Fermi level at the valence-band top, V on Zn's site and a distant vacancy of V together cost 1.2 eV less, so there this vacancy may turn into such a pair.", "These numbers aren't settled, and are only for information. The charges that came out stable are +3, +2, +1 and −2. With the Fermi level at the valence-band top, the formation energy came out at 3.75 eV at a charge of 0. Counted from the valence-band top, the runs put the level (+1/−2) at 1.47 eV.", "With the Fermi level at the valence-band top, the formation energy is 5.36 eV at a charge of −1. By these runs that charge is never stable.", "O₂ is taken as no richer than at 1000 K and 1 bar, and all else is at 0 K. With the Fermi level less than 0.81 eV below the conduction-band bottom its energy is below zero, so it would form until it had pushed the Fermi level back.", "The size correction reaches 2.0 eV, so the energy at a charge of +4 is less sure. The level (+3/+2) lies inside r²SCAN's own valence band, and would leave the gap if it moved with that edge to HSE06's. The level (+2/+1) lies inside r²SCAN's own valence band, and would leave the gap if it moved with that edge to HSE06's. The charge +2 is stable by only 0.08 eV, which is within this method's error, so it may not be stable at all. Only the nearest neighbours are listed, so longer bonds may be left out. In such a compound of V, HSE06's gap may be too wide as well as too narrow, and the levels' depths err with it. The edges' error also passes into the formation energies of charged states, and of those with a shallow or localised carrier."]}, "run_times": {"this_property": ["Our DFT code, r²SCAN single point (22 atoms, 30 k-points): 11 s on 4 vCPUs (AMD EPYC).", "Our DFT code, HSE06 single point with band energies (22 atoms, 30 k-points, bands at 2 k-points): 1.9 min on 16 vCPUs (AMD EPYC).", "Our DFT code, r²SCAN single point with band energies (22 atoms, 75 k-points, bands at 4 k-points): 13 s on 4 vCPUs (AMD EPYC).", "Our DFT code, r²SCAN DFPT Γ-point phonons, permittivity and Born charges with their ground state (22 atoms, 48 k-points, further k-points of its own for the field's response): 45 s on 16 vCPUs (AMD EPYC).", "pydefect, finite-size charge corrections, 60 runs: 2 to 6 s each on 4 vCPUs, summing to 2.8 min.", "Its runs, timed or not, include those on the perfect crystal, and any on an element, but not those behind its hull of competing phases."]}}